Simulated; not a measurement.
{"formula": "Na2RaU2O7", "space_group": "I4/mmm", "property": "orbital make-up of the electronic states", "method": {"name": "r²SCAN+U (U = 1 eV on uranium), with Löwdin's projections of the states", "program": "dft", "known_error": "We haven't tested it with a U on an f shell, and without a U another choice of orbitals often changes a share by 10 to 60% of itself, and typically moves a centre by 0.1 eV, or by 0.3 for an early metal's d and 0.7 for a metal's p."}, "notes": ["The DFT code projects the states on free atoms' orbitals, made orthogonal by Löwdin's method, and our own script averages over energy, so counts and shares are approximate.", "A shell's centre is the mean energy of the middle 80% of its filled states, over all its element's atoms, and its marks are the means around their 10% and 90% points. Its count includes its share of the bonds, so a formally empty shell has one too.", "What a shell has below the lowest energy that is counted, as in the 2s bands of N, O and F, is left out, so its count can be short.", "Energies are from the valence-band top, and states are counted down to −12 eV. A shell may have gaps between its marks, so its centre is a mean and needn't be a level. Weight in a distant band can pull a mark far out, and the centre too.", "The U lowers the filled states of the shell that it acts on and raises the empty ones, so these figures depend on its size.", "In reality the 5f states of U are much changed by spin–orbit coupling and by correlation, which are left out, so their figures are only a rough guide.", "The shares of the highest filled and the lowest empty state are means over any states that are degenerate with them. Those within 0.3 eV can differ, since a flatter band nearby can outweigh that state.", "The rest of the states lies in shells that aren't named, such as most elements' outer s, or in no orbital, as between the atoms. Most metals' empty p shells aren't projected on, so their neighbours' counts and shares take in part of that weight.", "The empty d shell of Ra is projected on for the shares, and not for the counts.", "The d shells of Ra and U are wide enough to take in part of the neighbours' states, so their weight in the filled states can be too high.", "The remaining notes are on the crystal's structure and ground state.", "Nearly all the compounds of Ra from which the hull is built are copies of like elements' compounds, so a missing competing phase is likelier than usual.", "The ground state's moments on uranium are the spins alone, without the orbital moments that spin–orbit coupling brings. The real moments on uranium, and their order, may be quite different, or they may vanish.", "In our tests on UO₂, CeO₂ and CeF₃, the gap in r²SCAN+U was about 1 to 3 eV too narrow (against the measured gaps in Chen and Kaltsoyannis, J. Phys. Chem. C 126, 11426, 2022; Lukens et al., Chemical Science, 2023; and Itoh et al., Journal of Luminescence, 2009).", "With spin–orbit coupling a gap in r²SCAN+U is usually too narrow, so it needn't be nearer the real one than the gap without.", "r²SCAN+U can choose the wrong magnetic order, or give one to a crystal that really has none."], "caution": "The crystal's structure or ground state is in some doubt; see the notes after the results.", "structure": {"cell": {"a": 4.394, "c": 19.942}, "sites": [["Na", "4d", 0, 0.5, 0.25], ["Ra", "2a", 0, 0, 0], ["U", "4e", 0, 0, 0.389], ["O", "2b", 0, 0, 0.5], ["O", "4e", 0, 0, 0.2886], ["O", "8g", 0, 0.5, 0.1023]], "relaxed_in": "r²SCAN+U (U = 1 eV on uranium)", "starting_structure": "a guess, made by putting other elements into another crystal's structure, with its cell estimated from like compounds, by learned potentials and a fit to DFT's volumes"}, "values": {"filled_shells": {"U 6d": {"electrons_per_atom": 1.7, "centre_eV": -3.75, "lower_mark_eV": -5.4, "upper_mark_eV": -2.7}, "U 5f": {"electrons_per_atom": 2.6, "centre_eV": -1.51, "lower_mark_eV": -3.3, "upper_mark_eV": 0.0}, "O 2p": {"electrons_per_atom": 4.8, "centre_eV": -2.74, "lower_mark_eV": -4.2, "upper_mark_eV": -1.5}}, "shares_within_0.3_eV_of_the_valence_band_top_percent": {"U 5f": 99}, "shares_within_0.3_eV_of_the_conduction_band_bottom_percent": {"U 5f": 90, "O 2p": 4, "U 6d": 3, "Ra 6d": 1, "the rest": 2}, "shares_of_the_highest_filled_state_percent": {"U 5f": 99, "O 2p": 1}, "shares_of_the_lowest_empty_state_percent": {"U 5f": 93, "O 2p": 3, "Ra 6d": 2, "the rest": 2}}, "ground_state": {"method": "r²SCAN+U", "program": "dft", "energy_above_hull_meV_per_atom": 3, "magnetic_order": "antiferromagnetic"}, "notes_on_the_results": {"notes": ["The remaining notes are on the crystal's structure and ground state.", "The electrons with a U may settle in several states, and this is the lowest that a search found in this cell."]}, "run_times": {"this_property": ["r²SCAN+U single point with density of states, 2 runs (24 atoms, 100 k-points, 900-point k-mesh for the density of states, spin-polarised): 2.0 to 2.7 min each on 16 vCPUs (Intel Xeon).", "Of these, the runs added for the analysis of the shells (methods run: r²SCAN+U) used 32 vCPU-minutes.", "Of these, the runs added for the analysis of the band edges (methods run: r²SCAN+U) used 43 vCPU-minutes.", "A calculation may also rest on runs that weren't added for it."]}}